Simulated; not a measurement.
{"formula": "Co3Ga2Ge2", "space_group": "Immm", "property": "Bader charges", "method": {"name": "r²SCAN, with Bader's analysis of the density", "program": "our DFT code", "known_error": "In our tests on over 100 crystals, our DFT code's and VASP's mean charges of an element differed by 0.01 e in the median, and by about 0.3 e at most, in perchlorates, where our DFT code's match a calculation with all the electrons."}, "notes": ["Sites are numbered by element in the order of the structure's list, and are given only where an element's atoms differ by 0.05 e or more.", "A Bader charge is not an oxidation state: in a salt it's usually smaller, and in an alloy it also counts how the atoms share the space.", "Our own script averages the atoms' charges, and gives any maximum of the density on a bond between two like atoms of a non-metal or metalloid to those atoms.", "Electrons between the atoms, as in an electride, count as an atom's unless the density has a maximum there.", "The remaining notes are on the crystal's structure and ground state.", "r²SCAN puts the magnetic metals Cr, Fe and Co too low in energy beside many of their compounds, so one that has been made can seem unstable, most of all where that element is among its competing phases.", "r²SCAN can give a metal moments that are too large, or that the real one lacks, and can choose the wrong order."], "values": {"mean_charges_e": {"Co": -0.27, "Ga": 0.4, "Ge": 0.01}, "charges_of_unlike_sites_e": {"Co1": -0.35, "Co2": -0.24}, "mean_basin_volumes_Å3": {"Co": 11.8, "Ga": 12.8, "Ge": 14.9}}, "structure": {"cell": {"a": 3.947, "b": 4.059, "c": 11.35}, "sites": [["Co", "2a", 0, 0, 0], ["Co", "4i", 0, 0, 0.2396], ["Ga", "4j", 0.5, 0, 0.3833], ["Ge", "4j", 0.5, 0, 0.1244]], "relaxed_in": "r²SCAN", "starting_structure": "a calculated one from the Alexandria database"}, "ground_state": {"method": "r²SCAN", "program": "our DFT code", "energy_above_hull_meV_per_atom": 57, "magnetic_order": "ferromagnetic"}, "run_times": {"this_property": ["Our DFT code, r²SCAN single point with Bader charges (7 atoms, 1,152 k-points, spin-polarised): 48 s on 16 vCPUs (Intel Xeon)."]}}